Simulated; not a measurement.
{"formula": "BiMnO3", "space_group": "C2/c", "property": "relaxed structure and ground state", "method": {"name": "PBE+U (U = 3.9 eV on Mn)", "program": "dft", "in_general": "The crystal is relaxed with density functional theory in a plane-wave PAW code, using PBE+U, with spin. That is PBE, a GGA functional, with Dudarev's U of 2.4 eV on V, 2.8 eV on Cr, 3.9 eV on Mn, 3.5 eV on Fe, 3.32 eV on Co, 6.2 eV on Ni, 4.38 eV on Mo and 6.2 eV on W. DFT starts from a learned potential's guess (PET-MAD or PET-OMat) where that lies near the starting structure, and from the starting structure too where the guess goes far. A few collinear magnetic orders are tried wherever a moment survives, and the relaxation keeps the starting symmetry unless such an order, or an order of the orbitals, lowers it. All this is at 0 K, for perfectly ordered crystals, without zero-point energy, spin–orbit coupling or long-range dispersion forces. Each U acts on the metal's d orbitals, made orthogonal to its neighbours' orbitals. The values are those that Wang et al. use (2021, Sci. Rep. 11, 15496), but we refitted V's, Cr's and Fe's to measured enthalpies, since theirs act on other orbitals and are too strong on these. With a U the d electrons can settle in several states, so the DFT code searches for the lowest within the cell. Where its orbitals have less symmetry than the crystal, the atoms are free to follow.", "caveats": ["Spin–orbit coupling, which is left out, may narrow or close this gap. In our tests on 266 insulators with bismuth, pooled over methods from PBE and r²SCAN to hybrids and G₀W₀, it took 0.45 eV off the gap in the median, and up to 1.7.", "The reference energies of O₂, F₂, Cl₂ and each metal with a U, and most values of U, were fitted to measured formation enthalpies, which may have included this crystal's."]}, "caution": "Some of these results are doubtful; see the notes after them.", "values": {"volume_Å3_per_atom": 13.06, "density_g_per_cm3": 7.93, "formation_energy_eV_per_atom": -1.701, "band_gap_eV": 0.48, "least_direct_gap_eV": 0.52, "magnetic_order": "ferromagnetic", "net_spin_moment_μB_per_formula_unit": 4.0, "largest_atomic_spin_moment_μB": 3.47}, "structure": {"cell": {"a": 9.743, "b": 5.734, "c": 10.04, "beta": 111.34}, "sites": [["Bi", "8f", 0.1384, 0.2188, 0.622], ["Mn", "4c", 0.25, 0.25, 0], ["Mn", "4e", 0, 0.204, 0.25], ["O", "8f", 0.0992, 0.1686, 0.0787], ["O", "8f", 0.1452, 0.4223, 0.373], ["O", "8f", 0.15, 0.0491, 0.8331]], "relaxed_in": "PBE+U (U = 3.9 eV on Mn)", "starting_structure": "a calculated one from the Materials Project", "before_relaxation": {"space_group": "C2/c", "cell": {"a": 9.709, "b": 5.7, "c": 10, "beta": 110.85}, "sites": [["Bi", "8f", 0.137, 0.2177, 0.6236], ["Mn", "4c", 0.25, 0.25, 0], ["Mn", "4e", 0, 0.213, 0.25], ["O", "8f", 0.096, 0.1747, 0.079], ["O", "8f", 0.1464, 0.4334, 0.3716], ["O", "8f", 0.1494, 0.0433, 0.8344]]}}, "notes_on_the_results": {"notes": ["Relaxed BiMnO₃: space group C2/c, 20 atoms in the primitive cell, 13.06 Å³ per atom, 7.93 g/cm³", "Neighbours: Bi has 6 O at 2.24 to 2.78 Å [3 more O at 3.16 to 3.23 Å]. Mn1 has 6 O (2 at 1.96, 2 at 1.97 and 2 at 2.29 Å) [MnO₆ octahedron, uneven bonds, angles 80 to 100°]. Mn2 has 6 O (2 at 1.95, 2 at 2.01 and 2 at 2.27 Å) [MnO₆ octahedron, uneven bonds, angles 79 to 100°]. O1 has 2 Mn at 1.96 and 2.27 Å and 2 Bi at 2.27 and 2.47 Å. O2 has 2 Mn at 1.95 and 2.29 Å and 2 Bi at 2.24 and 2.78 Å. O3 has 2 Mn at 1.97 and 2.01 Å (146° apart) and 2 Bi at 2.30 and 2.71 Å. The shortest Bi–Mn distance is 3.26 Å, Mn–Mn 3.82 Å and Bi–Bi 3.84 Å.", "Formation energy: −1.701 eV per atom, from rhombohedral Bi (space group R-3m), Mn's fitted energy and O₂'s fitted energy.", "Magnetism: ferromagnetic, with a net moment of 4.00 μB per formula unit (μ₀M = 0.714 T). The pairs that O bridges at over 140° are Mn–O–Mn at 3.82 to 4.19 Å (146 to 162°). The moments within atomic spheres, whose radii are about 0.4 of each atom's shortest bond and so grow with it, are Mn1 3.46, Mn2 3.47, O3 −0.06 μB.", "This is the lowest state found from 11 collinear starts. On the structure relaxed from parallel spins, rougher runs with fewer k-points give the states these energies in meV per Mn, by the share of Mn1–Mn2 pairs that are opposed: parallel, 0; 1/4 at 3.82 Å, none at 4.09 Å and 1/4 at 4.19 Å, +18.9; half at 3.82 Å, none at 4.09 Å and half at 4.19 Å, +37; none at 3.82 Å, all at 4.09 Å and none at 4.19 Å, +41; all at 3.82 Å, all at 4.09 Å and all at 4.19 Å, +104. With each relaxed and with the full k-points, the best other state of short period lies 32 meV per Mn higher. An order that turns over less often, as with two layers up and two down, or unevenly, as with one spin in four, lies closer to parallel spins, at +16.9 meV per Mn with the full k-points, but isn't counted as the best other state. The list leaves out further states, from +43 up.", "Occupations of the d shells' natural orbitals, out of 1 for each spin, with U = 3.9 eV on Mn: Mn1, majority 1.00 × 2, 0.99, 0.96, 0.57 and minority 0.23, 0.12, 0.08, 0.06, 0.05; Mn2, majority 1.00 × 2, 0.99, 0.96, 0.58 and minority 0.22, 0.12, 0.08, 0.06, 0.05.", "These electrons may settle in several states, and this is the lowest that a search found in this cell.", "Band gap (PBE+U): 0.48 eV, indirect, from a point near k = (0, 0.25, 0) to the zone-boundary point k = (0.5, 0.5, −0.5). Both edges belong to the majority spin. The least direct gap within one spin is 0.52 eV, at a point near k = (0, 0.35, 0). Spin–orbit coupling, which is left out, may narrow or close this gap. In our tests on 266 insulators with bismuth, pooled over methods from PBE and r²SCAN to hybrids and G₀W₀, it took 0.45 eV off the gap in the median, and up to 1.7. Here k is in the reciprocal axes of the conventional cell."]}, "run_times": {"this_calculation": ["PBE+U single point, 7 runs (20 atoms, spin-polarised): from 8 s (24 k-points, light settings) to 37 s (32 k-points) on 4 vCPUs (Intel Xeon), summing to 2.1 min.", "PBE+U single point, 15 runs (spin-polarised): from 10 s (40 atoms, 32 k-points, light settings) to 63 s (80 atoms, 48 k-points) on 16 vCPUs, summing to 5.6 min.", "PBE+U search for the lowest filling of the orbitals, 2 runs (20 atoms, 15 k-points, spin-polarised, light settings): 9 to 13 s each on 4 vCPUs (Intel Xeon).", "PBE+U relaxation, 4 runs (spin-polarised): from 21 s (20 atoms, 75 k-points, 7 steps) to 2.3 min (80 atoms, 20 k-points, 6 steps) on 16 vCPUs, summing to 4.2 min.", "PBE+U single point with band energies, 3 runs (20 atoms, 192 k-points, spin-polarised): from 15 s (bands at 39 k-points) to 26 s (bands at 163 k-points) on 16 vCPUs (AMD EPYC), summing to 60 s.", "Together these used 3.0 vCPU-hours."]}}